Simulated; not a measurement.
{"formula": "LaPt3Au2", "space_group": "P6/mmm", "property": "Bader charges", "method": {"name": "r²SCAN, with Bader's analysis of the density", "program": "our DFT code", "known_error": "In our tests on over 100 crystals, our DFT code's and VASP's mean charges of an element differed by 0.01 e in the median, and by about 0.3 e at most, in perchlorates, where our DFT code's match a calculation with all the electrons."}, "notes": ["A Bader charge is not an oxidation state: in a salt it's usually smaller, and in an alloy it also counts how the atoms share the space.", "Our own script averages the atoms' charges, and gives any maximum of the density on a bond between two like atoms of a non-metal or metalloid to those atoms.", "Electrons between the atoms, as in an electride, count as an atom's unless the density has a maximum there.", "The values leave out spin–orbit coupling."], "values": {"mean_charges_e": {"La": 1.84, "Pt": -0.4, "Au": -0.32}, "mean_basin_volumes_Å3": {"La": 20.8, "Pt": 19.9, "Au": 18.5}}, "structure": {"cell": {"a": 5.5, "c": 4.478}, "sites": [["La", "1a", 0, 0, 0], ["Pt", "3g", 0.5, 0, 0.5], ["Au", "2c", "1/3", "2/3", 0]], "relaxed_in": "r²SCAN", "starting_structure": "a calculated one from the Alexandria database"}, "ground_state": {"method": "r²SCAN", "program": "our DFT code", "energy_above_hull_meV_per_atom": 47, "magnetic_order": "none"}, "run_times": {"this_property": ["Our DFT code, r²SCAN single point with Bader charges (6 atoms, 891 k-points): 13 s on 4 vCPUs (AMD EPYC)."]}}